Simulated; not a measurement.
{"formula": "Cs2CaPuO6", "space_group": "Fm-3m", "property": "orbital make-up of the electronic states", "method": {"name": "r²SCAN, with Löwdin's projections of the states", "program": "our DFT code", "known_error": "In our tests on 61 crystals, our DFT code and VASP agreed within 0.05 eV on a centre and 1 point on a share nine times in ten, but another choice of orbitals often changes a share by 10 to 60% of itself, and typically moves a centre by 0.1 eV, or by 0.3 for an early metal's d and 0.7 for a metal's p."}, "notes": ["Our DFT code projects the states on free atoms' orbitals, made orthogonal by Löwdin's method, and our own script averages over energy, so counts and shares are approximate.", "A shell's centre is the mean energy of the middle 80% of its filled states, over all its element's atoms, and its marks are the means around their 10% and 90% points. Its count includes its share of the bonds, so a formally empty shell has one too.", "What a shell has below the lowest energy that is counted, as in the 2s bands of N, O and F, is left out, so its count can be short.", "Energies are from the valence-band top, and states are counted down to −12 eV, or −17 for Cs 5p. A shell may have gaps between its marks, so its centre is a mean and needn't be a level. Weight in a distant band can pull a mark far out, and the centre too.", "In reality the 5f states of Pu are much changed by spin–orbit coupling and by correlation, which are left out, so their figures are only a rough guide.", "The shares of the highest filled and the lowest empty state are means over any states that are degenerate with them. Those within 0.3 eV can differ, since a flatter band nearby can outweigh that state.", "The rest of the states lies in shells that aren't named, such as most elements' outer s, or in no orbital, as between the atoms. Most metals' empty p shells aren't projected on, so their neighbours' counts and shares take in part of that weight.", "The empty d shell of Ca is projected on for the shares, and not for the counts.", "The empty d shell of Cs isn't projected on, so the other atoms' shares take in part of that weight.", "The d shells of Ca and Pu are wide enough to take in part of the neighbours' states, so their weight in the filled states can be too high.", "These states are calculated without spin–orbit coupling, which would split Cs 5p.", "The remaining notes are on the crystal's structure and ground state.", "The ground state's two gaps alone don't show whether spin–orbit coupling has inverted the bands.", "Where empty 5f levels set the gap, that in r²SCAN can be far narrower than a hybrid functional's, and we haven't tested it against measurement.", "With spin–orbit coupling a gap in r²SCAN is usually too narrow, unless the bands are inverted, so it needn't be nearer the real one than the gap without."], "structure": {"cell": {"a": 8.826}, "sites": [["Cs", "8c", 0.25, 0.25, 0.25], ["Ca", "4a", 0, 0, 0], ["Pu", "4b", 0.5, 0.5, 0.5], ["O", "24e", 0.2761, 0, 0]], "relaxed_in": "r²SCAN", "starting_structure": "a calculated one from the Alexandria database"}, "values": {"filled_shells": {"Cs 5p": {"electrons_per_atom": 5.9, "centre_eV": -5.97, "lower_mark_eV": -6.3, "upper_mark_eV": -3.9}, "Pu 6d": {"electrons_per_atom": 1.7, "centre_eV": -3.11, "lower_mark_eV": -6.2, "upper_mark_eV": -2.2}, "Pu 5f": {"electrons_per_atom": 4.7, "centre_eV": -2.08, "lower_mark_eV": -2.5, "upper_mark_eV": -1.3}, "O 2p": {"electrons_per_atom": 4.7, "centre_eV": -1.63, "lower_mark_eV": -3.3, "upper_mark_eV": -0.1}}, "shares_within_0.3_eV_of_the_valence_band_top_percent": {"O 2p": 88, "Pu 5f": 4, "Ca 3d": 1, "the rest": 7}, "shares_within_0.3_eV_of_the_conduction_band_bottom_percent": {"Pu 5f": 98, "the rest": 1}, "shares_of_the_highest_filled_state_percent": {"O 2p": 87, "Pu 5f": 6, "the rest": 7}, "shares_of_the_lowest_empty_state_percent": {"Pu 5f": 99, "the rest": 1}}, "ground_state": {"method": "r²SCAN", "program": "our DFT code", "energy_above_hull_meV_per_atom": 88, "magnetic_order": "none"}, "notes_on_the_results": {"notes": ["The highest energy at which Cs 5p holds most of the states is −5.56 eV, and the next band begins 2.05 eV above that."]}, "run_times": {"this_property": ["Our DFT code, r²SCAN single point with density of states, 2 runs (10 atoms, 6×6×6 k-mesh, 11×11×11 k-mesh for the density of states): 9 to 23 s each on 16 vCPUs (Intel Xeon).", "Of these, the runs added for the analysis of the shells (methods run: r²SCAN) used 2.4 vCPU-minutes.", "Of these, the runs added for the analysis of the band edges (methods run: r²SCAN) used 6.1 vCPU-minutes.", "A calculation may also rest on runs that weren't added for it."]}}